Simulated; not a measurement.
{"formula": "Cs3SmEr2S6", "space_group": "C2/m", "property": "orbital make-up of the electronic states", "method": {"name": "r²SCAN+rVV10, with Löwdin's projections of the states", "program": "our DFT code", "known_error": "In our tests on 61 crystals, our DFT code and VASP agreed within 0.05 eV on a centre and 1 point on a share nine times in ten, but another choice of orbitals often changes a share by 10 to 60% of itself, and typically moves a centre by 0.1 eV, or by 0.3 for an early metal's d and 0.7 for a metal's p."}, "notes": ["Our DFT code projects the states on free atoms' orbitals, made orthogonal by Löwdin's method, and our own script averages over energy, so counts and shares are approximate.", "A shell's centre is the mean energy of the middle 80% of its filled states, over all its element's atoms, and its marks are the means around their 10% and 90% points. Its count includes its share of the bonds, so a formally empty shell has one too.", "Energies are from the valence-band top, and states are counted down to −17 eV. A shell may have gaps between its marks, so its centre is a mean and needn't be a level. Weight in a distant band can pull a mark far out, and the centre too.", "The shares of the highest filled and the lowest empty state are means over any states that are degenerate with them. Those within 0.3 eV can differ, since a flatter band nearby can outweigh that state.", "The rest of the states lies in shells that aren't named, such as most elements' outer s, or in no orbital, as between the atoms. Most metals' empty p shells aren't projected on, so their neighbours' counts and shares take in part of that weight.", "The empty d shell of Cs isn't projected on, so the other atoms' shares take in part of that weight.", "The d shells of Sm and Er are wide enough to take in part of the neighbours' states, so their weight in the filled states can be too high.", "These states are calculated without spin–orbit coupling, which would split Cs 5p.", "The remaining notes are on the crystal's structure and ground state.", "Sm and Er are calculated as trivalent, with their 4f electrons held in the core, so those moments and levels are left out. Their PAW files are pslibrary's, regenerated with an added f projector that was set by agreement with VASP.", "Sm's empty 4f level may really lie below the conduction band, and narrow the gap.", "The gap in r²SCAN+rVV10 is usually too narrow, unless a real 4f level lies inside it."], "values": {"filled_shells": {"Cs 5p": {"electrons_per_atom": 5.9, "centre_eV": -8.01, "lower_mark_eV": -8.6, "upper_mark_eV": -7.6}, "Sm 5d": {"electrons_per_atom": 1.8, "centre_eV": null, "lower_mark_eV": null, "upper_mark_eV": -1.0}, "Er 5d": {"electrons_per_atom": 1.8, "centre_eV": null, "lower_mark_eV": null, "upper_mark_eV": -1.1}, "S 3p": {"electrons_per_atom": 4.9, "centre_eV": -1.39, "lower_mark_eV": -2.5, "upper_mark_eV": -0.4}}, "shares_within_0.3_eV_of_the_valence_band_top_percent": {"S 3p": 94, "Er 5d": 1, "Sm 5d": 1, "the rest": 4}, "shares_within_0.3_eV_of_the_conduction_band_bottom_percent": {"Er 5d": 34, "Sm 5d": 24, "S 3p": 6, "the rest": 36}, "shares_of_the_highest_filled_state_percent": {"S 3p": 98, "the rest": 2}, "shares_of_the_lowest_empty_state_percent": {"Er 5d": 34, "Sm 5d": 24, "S 3p": 5, "the rest": 37}}, "structure": {"cell": {"a": 7.03, "b": 12.175, "c": 8.356, "beta": 106.29}, "sites": [["Cs", "2a", 0, 0, 0], ["Cs", "4g", 0, 0.3348, 0], ["Sm", "2d", 0, 0.5, 0.5], ["Er", "4h", 0, 0.1668, 0.5], ["S", "4i", 0.2197, 0, 0.6825], ["S", "8j", 0.2317, 0.3294, 0.6832]], "relaxed_in": "r²SCAN+rVV10", "starting_structure": "a calculated one from the Alexandria database"}, "ground_state": {"method": "r²SCAN+rVV10", "program": "our DFT code", "energy_above_hull_meV_per_atom": 5, "magnetic_order_without_4f_moments": "none"}, "notes_on_the_results": {"notes": ["Part of Sm 5d lies far down, among the s bands, which pull its lower mark down to −11.1 eV, and can pull its centre too, which comes out at −2.75 eV, so neither is given as a value.", "Part of Er 5d lies far down, among the s bands, which pull its lower mark down to −11.2 eV, and can pull its centre too, which comes out at −2.91 eV, so neither is given as a value.", "The highest energy at which Cs 5p holds most of the states is −7.53 eV, and the next band begins 4.35 eV above that."]}, "run_times": {"this_property": ["Our DFT code, r²SCAN+rVV10 single point with density of states (12 atoms, 75 k-points, 700-point k-mesh for the density of states): 47 s on 16 vCPUs (Intel Xeon)."]}}